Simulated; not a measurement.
{"material": "amorphous SiO₂/largely crystalline HfO₂ with an oxide layer of 75% Nb and 25% Y", "family": "dipole layers between amorphous silica and largely crystalline hafnia", "design": {"dopant": "Y", "codopant": "Nb", "share": 75}, "added_cations_1e14_per_cm2": {"Nb": 5.44, "Y": 1.81}, "method": "Learned potentials made this structure. NEP89 quenched the two films, and PET-MAD relaxed them, and then, with every mass set to 25 u, melted the middle of the stack at 5000 K, held it at 3200 K for 4.5 ps, cooled it to 1400 K in 9 ps and then to 100 K, and relaxed it. r²SCAN at 500 eV (PAW, Γ point, dipole correction) then relaxed it for up to 12 steps, towards 0.12 eV/Å. Atoms tagged 0 stayed where the potentials put them, and those tagged 2 moved as one body. The undoped stacks' and crystalline oxides' values were calculated beforehand in the DFT code, with the same PAW files. A threshold shift is the vacuum step of a blank, which is the same stack with a layer of HfO₂, less this stack's.", "check_against_measurements": "This method missed its check: for six elements, differences between mean shifts were 0.32 V off, where 0.25 was allowed and predicting no change gives 0.44. That supports a large change's direction, and not its size. The other quantities are unchecked. No measured shift was compared for Nb. Measured with Y alone, in other stacks: −0.14 V for 0.1 nm of its oxide, and −0.22 V for 0.7 nm (Zheng et al., IEEE Transactions on Electron Devices, 2022).", "limits": "There is no silicon channel, gate metal or fixed charge, and the layer was put at the interface by hand. The potentials have no explicit long-range electrostatics. PET-MAD's energies favour large dipoles more than r²SCAN's do, so it probably exaggerates differences between layers. The slab's free faces can set its gap. The melt's height is fixed by an assumed volume for each oxide, which the added thickness mostly repeats.", "note": "This is one small glass. Its step scatters from glass to glass by 0.6 to 1.2 V, depending on the layer, so only the mean of many is a prediction. A state's shares are as the DFT code divides it among the atoms, and another division would give other shares.", "zero_of_the_shifts": "The blank only adds HfO₂ to HfO₂, which should shift nothing, yet its vacuum step lies 0.26 ± 0.05 V from that of the stack with no layer, for an unknown cause. So the zero of these shifts is unsure by about that much, and those from the blank were mostly more negative than the measured ones. This layer's mean shift is negative from the blank and positive from the stack with no layer, so the calculation doesn't show which way it moves a threshold.", "threshold_shift_of_all_cells_V": {"mean": -0.268, "standard_error": 0.062, "cells": 126, "mean_from_the_stack_with_no_layer": 0.007}, "r2SCAN": {"vacuum_step_hafnia_less_silica_eV": 0.513, "slab_gap_eV": 3.084, "highest_filled_state_shares": {"Si": 0.0, "O": 0.95, "Hf": 0.04, "Nb": 0.0, "Y": 0.0}, "lowest_empty_state_shares": {"Si": 0.02, "O": 0.32, "Hf": 0.02, "Nb": 0.64, "Y": 0.0}, "threshold_shift_V": -0.909, "largest_force_left_eV_per_angstrom": 0.095, "dopants": {"Nb": {"effective_coordination_number": 4.66, "oxygen_bond_angstrom": 1.923, "share_of_its_oxygens_on_Si": 0.31, "share_of_its_oxygens_on_Hf": 0.76}, "Y": {"effective_coordination_number": 5.46, "oxygen_bond_angstrom": 2.29, "share_of_its_oxygens_on_Si": 0.31, "share_of_its_oxygens_on_Hf": 0.77}}, "Si_O_Si_bridges": 37, "oxygens_on_one_Si": 22, "O_O_bonds": 0}, "structure_from_the_learned_potentials": {"cell_angstrom": [10.5, 10.5, 31.0], "elements": "Si O O Si Si Si Si O O Si Si O Si O O O O O O Si O O Si O O O O Si O Si O Si O O O O O O Si O O O Si O Si O Si Si O Si O Si Si O O Si O O O O O O O Si O Si O O O O O O O O O O Hf O O O O O O Hf Hf O Hf Hf Hf Hf O Hf O O Hf Hf Hf O O O O O O Hf Hf O O O O O O O Hf O O Hf O O O O O Hf O Hf O O O O O O O Hf O Hf O Hf Hf O O O Hf O Hf Hf O O Nb O Nb O Nb O O O O O O O O Y O Nb O Nb Y O Nb O O O", "tags": "11100111110010101000110110011010100010101011100001110010100110110111010111121121121111111211121121112122112111212211122121112212122112112111221111111111111111111111111111", "positions_angstrom": [[10.398, 1.339, 12.827], [4.701, 4.554, 10.976], [2.928, 8.154, 11.356], [3.596, 3.694, 6.799], [5.059, 10.08, 8.619], [4.629, 9.988, 15.434], [4.449, 1.755, 19.995], [9.87, 10.253, 9.833], [9.199, 0.492, 12.158], [9.551, 3.451, 16.575], [6.963, 6.134, 8.386], [6.933, 4.547, 8.677], [9.452, 9.652, 11.262], [4.485, 0.013, 5.409], [4.684, 0.723, 14.375], [4.47, 0.942, 7.923], [9.642, 2.669, 13.255], [0.477, 1.61, 8.066], [4.698, 9.013, 7.471], [1.615, 8.083, 7.258], [4.531, 7.7, 16.791], [10.356, 5.96, 9.485], [4.222, 6.594, 6.752], [4.302, 2.757, 18.786], [7.55, 3.382, 11.192], [10.227, 4.294, 7.408], [6.672, 10.283, 8.786], [3.121, 9.622, 10.805], [3.081, 9.896, 16.063], [5.058, 1.201, 6.406], [4.773, 3.183, 13.355], [3.952, 9.093, 6.007], [2.096, 0.141, 9.979], [4.401, 7.62, 5.471], [2.312, 8.982, 6.049], [0.42, 6.954, 7.186], [3.189, 0.218, 12.061], [8.428, 6.353, 7.684], [4.411, 3.4, 9.866], [5.656, 6.439, 7.494], [6.027, 5.134, 14.753], [4.059, 3.789, 8.347], [2.36, 1.282, 11.123], [3.246, 2.571, 10.717], [7.14, 3.186, 9.59], [4.502, 2.638, 5.955], [7.608, 0.792, 7.887], [0.862, 3.185, 7.883], [8.03, 2.126, 8.758], [6.924, 7.663, 11.129], [10.12, 6.637, 18.336], [0.619, 4.828, 10.352], [9.959, 5.845, 7.924], [2.048, 3.235, 6.783], [8.16, 8.704, 11.239], [10.395, 0.1, 8.32], [6.805, 7.212, 9.581], [1.39, 3.783, 9.31], [3.802, 5.15, 6.151], [4.496, 9.669, 10.013], [0.734, 0.504, 13.928], [8.996, 0.065, 7.458], [4.998, 5.184, 17.375], [4.426, 2.286, 14.666], [0.916, 9.347, 8.059], [8.85, 3.68, 12.25], [5.709, 2.457, 9.77], [5.434, 2.695, 15.882], [6.688, 1.162, 6.57], [1.647, 5.369, 11.42], [2.917, 7.122, 7.667], [5.584, 8.295, 11.84], [3.812, 10.193, 21.859], [0.809, 6.42, 20.578], [6.199, 9.735, 19.273], [6.77, 0.284, 25.591], [6.18, 4.787, 12.784], [1.721, 4.002, 18.186], [8.7, 6.06, 23.951], [2.628, 6.453, 18.388], [6.804, 3.18, 18.106], [9.964, 4.02, 23.21], [7.735, 5.906, 16.832], [7.725, 3.882, 19.795], [6.931, 1.511, 16.776], [4.755, 7.514, 19.713], [5.087, 9.216, 20.783], [5.63, 6.006, 20.982], [10.361, 2.442, 21.949], [5.298, 5.861, 24.461], [9.224, 7.536, 21.749], [5.654, 2.31, 22.603], [1.172, 1.031, 21.006], [3.61, 9.452, 24.419], [3.526, 4.54, 18.574], [10.347, 5.903, 22.537], [7.637, 7.639, 23.245], [3.874, 2.414, 21.395], [4.249, 6.034, 13.09], [5.731, 10.337, 16.559], [6.682, 4.862, 25.435], [8.051, 4.485, 13.345], [0.402, 7.561, 23.715], [5.53, 9.903, 24.401], [7.783, 0.292, 20.029], [6.503, 8.136, 21.61], [7.444, 2.727, 23.502], [6.386, 5.996, 22.809], [0.318, 9.75, 15.932], [3.64, 7.559, 22.023], [2.022, 2.524, 23.336], [9.248, 9.904, 20.975], [2.774, 0.595, 23.164], [6.096, 7.931, 24.571], [8.287, 0.858, 18.209], [9.925, 8.111, 19.848], [3.659, 5.217, 20.544], [6.416, 0.316, 22.784], [4.656, 4.147, 23.438], [8.481, 8.288, 16.416], [3.544, 6.592, 24.963], [2.81, 4.014, 22.368], [9.419, 3.76, 18.21], [9.81, 6.649, 16.294], [8.579, 9.318, 23.862], [9.923, 0.852, 23.306], [3.684, 0.404, 19.563], [8.935, 2.448, 25.54], [10.489, 2.198, 16.219], [1.871, 5.686, 22.929], [4.49, 1.338, 23.988], [1.54, 1.079, 15.928], [9.272, 4.833, 20.71], [8.212, 0.976, 24.422], [2.646, 8.863, 18.833], [10.222, 9.343, 22.705], [8.336, 4.103, 24.636], [6.219, 3.978, 21.109], [5.969, 1.416, 20.543], [1.705, 1.094, 17.935], [2.494, 7.719, 23.719], [1.489, 9.65, 23.467], [0.313, 4.832, 19.306], [2.612, 7.308, 20.283], [0.163, 8.965, 12.14], [2.296, 8.19, 13.834], [0.604, 8.828, 14.022], [8.349, 8.819, 18.792], [2.792, 7.985, 17.133], [9.916, 4.096, 11.139], [6.497, 4.582, 16.437], [4.856, 8.709, 14.432], [10.133, 4.782, 15.883], [8.299, 0.409, 15.796], [1.33, 7.29, 16.19], [1.072, 1.925, 11.81], [2.831, 2.422, 15.025], [9.955, 7.485, 14.366], [8.045, 3.155, 15.976], [6.504, 7.682, 18.061], [0.143, 9.68, 18.587], [4.093, 7.853, 12.933], [6.948, 5.912, 19.52], [1.704, 0.081, 19.477], [3.019, 4.259, 12.468], [1.182, 8.846, 20.815], [9.19, 9.86, 17.055], [1.164, 3.748, 20.984], [8.68, 2.167, 20.738], [7.063, 6.309, 11.945]]}, "structure_after_r2SCAN": {"cell_angstrom": [10.5, 10.5, 31.0], "elements": "Si O O Si Si Si Si O O Si Si O Si O O O O O O Si O O Si O O O O Si O Si O Si O O O O O O Si O O O Si O Si O Si Si O Si O Si Si O O Si O O O O O O O Si O Si O O O O O O O O O O Hf O O O O O O Hf Hf O Hf Hf Hf Hf O Hf O O Hf Hf Hf O O O O O O Hf Hf O O O O O O O Hf O O Hf O O O O O Hf O Hf O O O O O O O Hf O Hf O Hf Hf O O O Hf O Hf Hf O O Nb O Nb O Nb O O O O O O O O Y O Nb O Nb Y O Nb O O O", "tags": "11100111110010101000110110011010100010101011100001110010100110110111010111121121121111111211121121112122112111212211122121112212122112112111221111111111111111111111111111", "positions_angstrom": [[10.452, 1.338, 12.909], [4.748, 4.57, 11.008], [2.972, 8.228, 11.476], [3.596, 3.694, 6.799], [5.059, 10.08, 8.619], [4.734, 9.969, 15.513], [4.524, 1.63, 20.077], [9.886, 10.235, 9.831], [9.295, 0.503, 12.149], [9.67, 3.365, 16.635], [6.963, 6.134, 8.386], [6.933, 4.547, 8.677], [9.51, 9.642, 11.282], [4.485, 0.013, 5.409], [4.777, 0.686, 14.424], [4.47, 0.942, 7.923], [9.641, 2.643, 13.307], [0.477, 1.61, 8.066], [4.698, 9.013, 7.471], [1.615, 8.083, 7.258], [4.648, 7.614, 16.877], [10.333, 5.939, 9.489], [4.222, 6.594, 6.752], [4.427, 2.667, 18.891], [7.711, 3.387, 11.14], [10.227, 4.294, 7.408], [6.672, 10.283, 8.786], [3.156, 9.678, 10.879], [3.217, 9.848, 16.181], [5.058, 1.201, 6.406], [4.744, 3.199, 13.436], [3.952, 9.093, 6.007], [2.076, 0.175, 10.095], [4.401, 7.62, 5.471], [2.312, 8.982, 6.049], [0.42, 6.954, 7.186], [3.324, 0.307, 12.091], [8.428, 6.353, 7.684], [4.439, 3.438, 9.882], [5.656, 6.439, 7.494], [6.089, 5.144, 14.848], [4.059, 3.789, 8.347], [2.416, 1.34, 11.197], [3.255, 2.628, 10.72], [7.17, 3.198, 9.598], [4.502, 2.638, 5.955], [7.608, 0.792, 7.887], [0.862, 3.185, 7.883], [8.03, 2.126, 8.758], [6.958, 7.665, 11.164], [10.244, 6.468, 18.414], [0.689, 4.872, 10.355], [9.959, 5.845, 7.924], [2.048, 3.235, 6.783], [8.211, 8.695, 11.256], [10.395, 0.1, 8.32], [6.826, 7.177, 9.618], [1.39, 3.783, 9.31], [3.802, 5.15, 6.151], [4.472, 9.662, 9.995], [0.75, 0.472, 14.009], [8.996, 0.065, 7.458], [5.154, 5.102, 17.501], [4.502, 2.247, 14.745], [0.916, 9.347, 8.059], [8.918, 3.688, 12.286], [5.734, 2.486, 9.809], [5.598, 2.64, 15.89], [6.688, 1.162, 6.57], [1.83, 5.468, 11.269], [2.917, 7.122, 7.667], [5.635, 8.352, 11.852], [3.781, 10.001, 21.892], [0.874, 6.237, 20.673], [6.27, 9.534, 19.396], [6.801, 0.078, 25.69], [6.206, 4.811, 12.899], [1.82, 3.888, 18.286], [8.731, 5.854, 24.049], [2.768, 6.349, 18.472], [6.914, 3.046, 18.168], [9.995, 3.814, 23.308], [7.862, 5.783, 16.926], [7.786, 3.725, 19.893], [7.09, 1.429, 16.83], [4.827, 7.33, 19.828], [5.149, 9.038, 20.902], [5.674, 5.809, 21.096], [10.419, 2.23, 22.081], [5.329, 5.654, 24.559], [9.265, 7.346, 21.842], [5.688, 2.125, 22.715], [1.253, 0.822, 21.158], [3.642, 9.245, 24.517], [3.621, 4.432, 18.647], [10.38, 5.702, 22.645], [7.668, 7.432, 23.343], [3.93, 2.255, 21.48], [4.295, 6.067, 13.14], [5.844, 10.314, 16.622], [6.714, 4.655, 25.533], [8.074, 4.465, 13.371], [0.434, 7.355, 23.813], [5.561, 9.696, 24.499], [7.847, 0.134, 20.122], [6.536, 7.931, 21.725], [7.475, 2.52, 23.6], [6.422, 5.786, 22.912], [0.474, 9.622, 16.001], [3.69, 7.355, 22.127], [2.053, 2.317, 23.434], [9.294, 9.716, 21.054], [2.806, 0.389, 23.262], [6.127, 7.724, 24.669], [8.359, 0.679, 18.302], [9.976, 7.923, 19.935], [3.706, 5.033, 20.627], [6.447, 0.11, 22.882], [4.687, 3.941, 23.536], [8.658, 8.154, 16.434], [3.575, 6.385, 25.061], [2.846, 3.814, 22.471], [9.516, 3.635, 18.268], [9.989, 6.532, 16.384], [8.61, 9.111, 23.96], [9.954, 0.646, 23.404], [3.736, 0.31, 19.613], [8.966, 2.241, 25.639], [10.602, 2.109, 16.291], [1.902, 5.48, 23.027], [4.522, 1.131, 24.086], [1.643, 0.968, 16.074], [9.322, 4.674, 20.805], [8.244, 0.77, 24.52], [2.756, 8.723, 18.968], [10.257, 9.141, 22.806], [8.368, 3.897, 24.734], [6.279, 3.795, 21.197], [6.028, 1.244, 20.638], [1.696, 0.945, 18.081], [2.525, 7.513, 23.817], [1.52, 9.444, 23.565], [0.385, 4.638, 19.427], [2.669, 7.138, 20.384], [0.202, 8.945, 12.175], [2.418, 8.262, 13.944], [0.68, 8.81, 14.061], [8.43, 8.632, 18.837], [2.914, 7.886, 17.227], [10.094, 4.203, 11.337], [6.61, 4.49, 16.504], [4.98, 8.682, 14.514], [10.266, 4.675, 15.914], [8.468, 0.296, 15.885], [1.513, 7.104, 16.285], [1.173, 1.979, 11.968], [2.948, 2.314, 15.242], [10.149, 7.39, 14.43], [8.168, 3.082, 16.024], [6.55, 7.479, 18.209], [0.231, 9.474, 18.664], [4.183, 7.896, 13.005], [7.022, 5.747, 19.647], [1.794, -0.101, 19.608], [3.044, 4.34, 12.482], [1.22, 8.66, 20.893], [9.301, 9.702, 17.155], [1.196, 3.547, 21.094], [8.745, 1.993, 20.824], [7.063, 6.328, 12.018]]}, "run_times": ["melt and quench of 2 cells with the learned potential PET-MAD, 64 runs (170 atoms): 3,307 to 7,091 s each on 4 vCPUs (AMD EPYC, Intel Xeon).", "r²SCAN relaxation, 127 runs (170 atoms): 112 to 1,051 s each on 16 vCPUs (AMD EPYC, Intel Xeon).", "HSE06 single point, 4 runs (170 atoms): 429 to 949 s each on 16 vCPUs (AMD EPYC, Intel Xeon)."]}